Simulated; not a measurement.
{"formula": "BaAgFeF7", "space_group": "Cc", "property": "magnetic ground state among collinear orders", "method": {"name": "r²SCAN+U (U = 2.5 eV on Fe)", "program": "dft", "known_error": "On oxides and halides with a U in our tests, it told rightly whether a magnet has a net moment or is an antiferromagnet in 158 of 184, missed measured ordered moments by 0.3 μB on average, and gave an order to 10 of 11 that really have none. Its competing phases and elements may have used one too. Put on one zero, their energies agreed within 0.13 meV per atom in nine of ten, but about one magnetic run in fifty ended in another state."}, "notes": ["The moments are spins alone, and a site's is that within a sphere whose radius is about 0.4 of its atom's shortest bond.", "A label such as F1 counts that element's sites, in the structure's order."], "caution": "Some of these results are doubtful; see the notes after them.", "values": {"magnetic_order": "antiferromagnetic", "kind_of_order_is_decided_in_this_method": true, "net_moment_μB_per_formula_unit": 0.0, "site_moments_μB": {"Ag": [0.56, -0.56], "Fe": [4.03, -4.03], "F1": [0.12, -0.12], "F2": [0.14, -0.14], "F5": [0.13, -0.13], "F7": [0.1, -0.1]}, "list_of_orders": [{"order": "the ground state's order (spins opposed in all of the Ag–Fe pairs at 3.39 Å, all of the Ag–Ag pairs at 3.43 Å, all of the Ag–Fe pairs at 3.65 Å and all of the Fe–Fe pairs at 3.69 Å)", "energy_meV_per_magnetic_atom": -28}, {"order": "spins opposed in half of the Ag–Fe pairs at 3.39 Å, all of the Ag–Ag pairs at 3.43 Å, all of the Ag–Fe pairs at 3.65 Å and all of the Fe–Fe pairs at 3.69 Å", "energy_meV_per_magnetic_atom": -28}, {"order": "spins opposed in none of the Ag–Fe pairs at 3.39 Å, all of the Ag–Ag pairs at 3.43 Å, all of the Ag–Fe pairs at 3.65 Å and all of the Fe–Fe pairs at 3.69 Å", "energy_meV_per_magnetic_atom": -25}, {"order": "Ag opposed to Fe (spins opposed in all of the Ag–Fe pairs at 3.39 Å, none of the Ag–Ag pairs at 3.43 Å, all of the Ag–Fe pairs at 3.65 Å and none of the Fe–Fe pairs at 3.69 Å)", "energy_meV_per_magnetic_atom": -11.2}, {"order": "parallel spins", "energy_meV_per_magnetic_atom": 0}]}, "structure": {"cell": {"a": 10.992, "b": 10.439, "c": 5.731, "beta": 118.89}, "sites": [["Ag", "4a", 0, 0.088, 0], ["Ba", "4a", 0.1843, 0.3223, 0.6412], ["Fe", "4a", 0.3755, 0.1122, 0.2652], ["F", "4a", 0.0559, 0.4578, 0.9044], ["F", "4a", 0.0804, 0.0882, 0.4799], ["F", "4a", 0.188, 0.188, 0.0879], ["F", "4a", 0.316, 0.0087, 0.9438], ["F", "4a", 0.3187, 0.4859, 0.4728], ["F", "4a", 0.4248, 0.2284, 0.5658], ["F", "4a", 0.4237, 0.2432, 0.0918]], "relaxed_in": "r²SCAN+U (U = 2.5 eV on Fe)", "starting_structure": "a calculated one from the Open Quantum Materials Database"}, "ground_state": {"method": "r²SCAN+U", "program": "dft", "energy_above_hull_meV_per_atom": 24}, "notes_on_the_results": {"notes": ["By their coarse meshes of k-points, the list's energies can be several meV off.", "The crystal's relaxation moved far from the starting structure.", "Spins are opposed in all of the Ag–Ag pairs at 3.40 Å and in all of the Ag–Fe pairs at 3.42 Å. The pairs that F bridges at over 140° are Fe–F–Fe at 3.70 Å (145°), all opposed.", "This is the lowest state found from 19 collinear starts. The list's distances and energies, per Ag or Fe atom, are from rougher runs with fewer k-points, on the structure relaxed from parallel spins. With the two compared states relaxed and with the full k-points, this state lies 31 meV per Ag or Fe atom below parallel spins. The list leaves out further states, from −22 up.", "The crystal has moments on Ag, which has no U, and in our tests on such compounds the gap in r²SCAN+U was typically a third of HSE06's."]}}